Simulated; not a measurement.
{"formula": "Mn3B4", "space_group": "Immm", "property": "relaxed structure and ground state", "method": {"name": "PBEsol", "program": "VASP 6.6.1", "in_general": "The crystal is relaxed with density functional theory in VASP, a plane-wave PAW code, using PBEsol, a GGA functional, with spin. DFT starts from a learned potential's guess (PET-MAD or PET-OMat) where that lies near the starting structure, and from the starting structure too where the guess goes far. A few collinear magnetic orders are tried wherever a moment survives, and the relaxation keeps the starting symmetry unless such an order lowers it. All this is at 0 K, for perfectly ordered crystals, without zero-point energy, spin–orbit coupling, a Hubbard U or long-range dispersion forces. VASP gives the energies, forces and stresses, and our own optimiser moves the atoms and the cell, with the stress corrected for the finite cutoff."}, "structure": {"cell": {"a": 2.933, "b": 2.933, "c": 12.557}, "sites": [["Mn", "2a", 0, 0, 0], ["Mn", "4j", 0.5, 0, 0.185], ["B", "4i", 0, 0, 0.4326], ["B", "4j", 0.5, 0, 0.3555]], "relaxed_in": "PBEsol", "starting_structure": "a measured one from the Crystallography Open Database", "before_relaxation": {"space_group": "Immm", "cell": {"a": 2.96, "b": 3.032, "c": 12.86}, "sites": [["Mn", "2a", 0, 0, 0], ["Mn", "4j", 0.5, 0, 0.186], ["B", "4i", 0, 0, 0.443], ["B", "4j", 0.5, 0, 0.371]]}}, "values": {"volume_Å3_per_atom": 7.72, "density_g_per_cm3": 6.4, "formation_energy_eV_per_atom": -0.424, "band_gap_eV": 0.0, "magnetic_order": "ferrimagnetic", "net_spin_moment_μB_per_formula_unit": 1.97, "largest_atomic_spin_moment_μB": 1.51}, "measured": ["Measured at an unlisted temperature: a = 2.960 Å, b = 3.032 Å and c = 12.860 Å (Acta Chemica Scandinavica, 1950; COD 1511484). The relaxed volume is 6.4% smaller. Only the cell is compared, since that entry's coordinates are uncertain."], "notes_on_the_results": {"notes": ["Relaxed Mn₃B₄: space group Immm, 7 atoms in the primitive cell, 7.72 Å³ per atom, 6.40 g/cm³", "Neighbours: Mn1 has 12 B (8 at 2.24 and 4 at 2.33 Å) and 8 Mn (4 at 2.75 and 4 at 2.93 Å). Mn2 has 7 B (2 at 2.08 and 5 at 2.14 Å) and 10 Mn (4 at 2.64, 2 at 2.75 and 4 at 2.93 Å). B1 has 3 B (1 at 1.69 and 2 at 1.76 Å) and 6 Mn (2 at 2.08 and 4 at 2.24 Å). B2 has 2 B at 1.76 Å (113° apart) and 7 Mn (5 at 2.14 and 2 at 2.33 Å).", "DFT ends in this structure both from the starting structure and from a learned potential's guess.", "Formation energy: −0.424 eV per atom, from α-Mn (space group I-43m, taken as ferrimagnetic, unlike the real metal) and α-rhombohedral B (space group R-3m).", "Magnetism: ferrimagnetic, with a net moment of 1.97 μB per formula unit (μ₀M = 0.425 T). Spins are parallel out to 2.64 Å, and opposed in all of the Mn1–Mn2 pairs at 2.75 Å and in none of the Mn1–Mn1 pairs at 2.93 Å. The moments within atomic spheres, whose radii are about 0.4 of each atom's shortest bond and so grow with it, are Mn1 −1.20, Mn2 1.51 μB.", "This is the lowest state found from 18 collinear starts. On the structure relaxed from parallel spins, rougher runs with fewer k-points give the states these energies in meV per Mn, by the share of pairs that are opposed: this order (none of Mn2–Mn2 at 2.63 Å and all of Mn1–Mn2 at 2.77 Å), −17.5; none of Mn2–Mn2 at 2.63 Å and half of Mn1–Mn2 at 2.77 Å, −10.1; parallel, 0; all of Mn2–Mn2 at 2.63 Å and all of Mn1–Mn2 at 2.77 Å, +60. With each relaxed and with the full k-points, this state lies 20 meV per Mn below parallel spins. The list leaves out further states, from +68 up.", "Band gap (PBEsol): none, so it is a metal. The density of states at the Fermi level, averaged over about 0.1 eV, is 0.37 per eV per atom. Its spin polarisation is 13%, in favour of the minority spin."]}, "run_times": {"this_calculation": ["VASP, PBEsol single point, 27 runs: from 17 s (7 atoms, 72 k-points, spin-polarised, light settings) to 6.5 min (14 atoms, 240 k-points, spin-polarised, light settings) on 16 vCPUs, summing to 39 min.", "The learned potential PET-OMat, finite-difference Hessian to precondition DFT's relaxation, 10 runs: from 9 s (14 atoms) to 14 s (7 atoms) on 4 vCPUs (AMD EPYC), summing to 1.9 min.", "VASP, PBEsol relaxation, 10 runs: from 94 s (7 atoms, 384 k-points, 6 steps) to 12 min (14 atoms, 200 k-points, spin-polarised, 5 steps) on 16 vCPUs, summing to 46 min.", "VASP, PBEsol single point with band energies (7 atoms, 800 k-points, bands at 327 k-points, spin-polarised): 89 s on 16 vCPUs (AMD EPYC).", "Together these used 23 vCPU-hours."]}}